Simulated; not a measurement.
{"material": "amorphous SiO₂/largely crystalline HfO₂ with an oxide layer of 75% Hg and 25% Ta", "family": "dipole layers between amorphous silica and largely crystalline hafnia", "design": {"dopant": "Hg", "codopant": "Ta", "share": 25}, "added_cations_1e14_per_cm2": {"Hg": 5.44, "Ta": 1.81}, "method": "Learned potentials made this structure. NEP89 quenched the two films, and PET-MAD relaxed them, and then, with every mass set to 25 u, melted the middle of the stack at 5000 K, held it at 3200 K for 4.5 ps, cooled it to 1400 K in 9 ps and then to 100 K, and relaxed it. r²SCAN at 500 eV (PAW, Γ point, dipole correction) then relaxed it for up to 12 steps, towards 0.12 eV/Å. Atoms tagged 0 stayed where the potentials put them, and those tagged 2 moved as one body. The undoped stacks' and crystalline oxides' values were calculated beforehand in the DFT code, with the same PAW files. A threshold shift is the vacuum step of a blank, which is the same stack with a layer of HfO₂, less this stack's.", "check_against_measurements": "This method missed its check: for six elements, differences between mean shifts were 0.32 V off, where 0.25 was allowed and predicting no change gives 0.44. That supports a large change's direction, and not its size. The other quantities are unchecked. No measured shift was compared for Hg.", "limits": "There is no silicon channel, gate metal or fixed charge, and the layer was put at the interface by hand. The potentials have no explicit long-range electrostatics. PET-MAD's energies favour large dipoles more than r²SCAN's do, so it probably exaggerates differences between layers. The slab's free faces can set its gap. The melt's height is fixed by an assumed volume for each oxide, which the added thickness mostly repeats.", "note": "This is one small glass. Its step scatters from glass to glass by 0.6 to 1.2 V, depending on the layer, so only the mean of many is a prediction. A state's shares are as the DFT code divides it among the atoms, and another division would give other shares.", "zero_of_the_shifts": "The blank only adds HfO₂ to HfO₂, which should shift nothing, yet its vacuum step lies 0.26 ± 0.05 V from that of the stack with no layer, for an unknown cause. So the zero of these shifts is unsure by about that much, and those from the blank were mostly more negative than the measured ones.", "left_out_of_the_mean_because": "the gap was under 0.2 eV", "r2SCAN": {"vacuum_step_hafnia_less_silica_eV": -1.019, "slab_gap_eV": 0.055, "highest_filled_state_shares": {"O": 0.95, "Si": 0.0, "Hf": 0.04, "Ta": 0.0, "Hg": 0.01}, "lowest_empty_state_shares": {"O": 0.92, "Si": 0.0, "Hf": 0.04, "Ta": 0.0, "Hg": 0.03}, "threshold_shift_V": -0.531, "largest_force_left_eV_per_angstrom": 0.358, "dopants": {"Hg": {"effective_coordination_number": 2.4, "oxygen_bond_angstrom": 2.169, "share_of_its_oxygens_on_Si": 0.62, "share_of_its_oxygens_on_Hf": 0.46}, "Ta": {"effective_coordination_number": 4.83, "oxygen_bond_angstrom": 1.917, "share_of_its_oxygens_on_Si": 0.27, "share_of_its_oxygens_on_Hf": 0.73}}, "Si_O_Si_bridges": 42, "oxygens_on_one_Si": 12, "O_O_bonds": 0}, "structure_from_the_learned_potentials": {"cell_angstrom": [10.5, 10.5, 29.0], "elements": "O O Si O O O O O O O Si O O O Si Si O O Si Si O O Si Si O O Si O Si Si O Si Si Si Si Si O Si Si O Si O Si O O O O O Si O O O O O O Si O O O O O O O Si O O Si O O O O O Hf O O Hf O O O O O Hf Hf Hf O Hf O O O O Hf O O O Hf O O Hf Hf O O O O O O O Hf O O O Hf Hf Hf O O O O O O O O Hf O O O Hf Hf Hf O Hf O Hf O O Hf O O O O Hf Hf Hf O O O Ta Hg O O O O Hg Ta O O O O Hg O Hg Hg O Hg", "tags": "0101110100101101000010010111110001110000000001010000111101111101111110002112122122111122222122111122112112122111211221212211211212222112112212211111111111111111111", "positions_angstrom": [[8.918, 8.432, 8.247], [2.265, 0.362, 11.729], [9.775, 1.052, 7.013], [6.099, 9.721, 10.373], [0.485, 9.678, 10.196], [4.601, 1.215, 10.771], [4.837, 8.443, 7.845], [8.681, 8.098, 19.423], [6.283, 1.078, 8.461], [0.777, 1.049, 6.426], [7.24, 9.116, 11.361], [5.702, 6.305, 5.416], [3.913, 7.745, 12.372], [5.15, 6.489, 9.855], [7.134, 6.383, 6.289], [0.945, 9.867, 11.788], [3.78, 4.45, 5.161], [2.109, 9.531, 5.301], [1.842, 8.138, 6.142], [5.511, 2.351, 7.815], [1.724, 0.904, 17.646], [2.535, 3.349, 7.115], [4.111, 5.93, 5.812], [8.006, 2.419, 12.109], [6.579, 3.515, 7.592], [1.972, 6.386, 13.763], [8.906, 4.594, 10.311], [2.1, 4.313, 9.43], [8.583, 6.509, 19.102], [9.606, 9.789, 9.33], [4.159, 5.885, 7.436], [8.142, 3.76, 7.314], [2.794, 3.078, 8.684], [5.54, 4.0, 13.278], [1.361, 4.927, 10.764], [2.406, 7.18, 12.413], [8.94, 2.442, 6.714], [2.239, 0.499, 5.999], [9.228, 8.556, 6.656], [8.087, 7.658, 5.887], [5.133, 6.892, 8.279], [8.111, 5.044, 6.289], [3.501, 2.99, 5.851], [4.367, 2.756, 8.884], [4.866, 2.257, 6.341], [9.047, 3.334, 11.29], [2.849, 6.98, 5.493], [7.524, 5.355, 10.662], [3.508, 9.333, 8.174], [3.264, 0.193, 7.28], [6.653, 6.576, 7.831], [2.259, 8.384, 7.711], [8.565, 9.534, 10.513], [2.204, 6.269, 11.085], [1.339, 3.873, 11.96], [3.105, 0.708, 10.399], [0.204, 7.961, 6.199], [10.316, 5.392, 10.38], [7.202, 1.56, 10.964], [5.434, 5.337, 12.286], [1.34, 8.404, 12.313], [10.498, 10.481, 12.898], [8.663, 4.085, 8.825], [6.047, 0.812, 10.132], [3.371, 9.762, 9.686], [6.86, 7.551, 11.577], [6.189, 6.159, 11.087], [2.255, 1.718, 9.443], [4.316, 2.948, 13.005], [9.102, 10.183, 6.404], [2.8, 1.732, 5.068], [9.939, 0.973, 8.633], [10.283, 8.148, 23.505], [5.03, 0.222, 20.278], [8.45, 0.092, 20.38], [6.783, 2.9, 23.508], [1.701, 2.878, 19.731], [1.536, 4.193, 23.879], [3.283, 1.424, 22.118], [6.717, 2.925, 17.752], [10.281, 9.399, 21.922], [3.283, 2.898, 23.505], [5.01, 3.287, 16.521], [10.278, 9.677, 19.72], [6.358, 9.039, 15.227], [6.713, 9.684, 19.823], [8.533, 1.754, 23.932], [3.283, 6.675, 22.12], [6.784, 6.674, 22.119], [8.532, 9.443, 23.88], [8.533, 5.562, 22.407], [8.453, 2.974, 19.662], [10.284, 6.677, 22.116], [1.532, 1.752, 23.93], [1.604, 2.789, 17.015], [9.737, 0.272, 18.254], [6.939, 3.356, 12.848], [10.378, 4.008, 19.632], [3.283, 8.148, 23.507], [5.033, 1.752, 23.931], [1.54, 0.199, 20.29], [1.055, 8.602, 18.605], [10.282, 1.426, 22.119], [3.072, 3.392, 15.627], [5.347, 1.401, 15.981], [5.034, 7.002, 23.932], [1.443, 6.635, 18.211], [6.782, 9.398, 21.923], [10.282, 4.149, 21.925], [3.521, 2.609, 17.958], [5.339, 10.009, 16.682], [8.506, 1.746, 17.868], [6.784, 8.147, 23.506], [10.15, 3.046, 17.762], [3.458, 10.035, 15.365], [5.029, 4.193, 23.88], [8.53, 4.194, 23.882], [9.94, 5.939, 18.33], [6.783, 1.425, 22.12], [5.124, 5.37, 20.314], [8.535, 7.002, 23.932], [5.033, 0.312, 22.407], [8.678, 5.455, 20.347], [4.92, 4.761, 17.975], [3.283, 4.148, 21.922], [3.277, 4.3, 19.518], [6.472, 3.861, 19.605], [1.532, 0.313, 22.404], [5.807, 7.947, 19.763], [5.033, 5.563, 22.407], [5.032, 9.442, 23.88], [8.532, 0.314, 22.407], [6.783, 4.147, 21.924], [1.408, 5.418, 20.241], [3.211, 1.044, 19.358], [1.531, 9.443, 23.878], [4.779, 2.844, 20.0], [1.843, 4.666, 17.802], [3.283, 9.397, 21.922], [10.283, 2.898, 23.508], [1.977, 9.59, 16.766], [1.532, 5.563, 22.407], [1.532, 7.002, 23.932], [0.71, 2.322, 15.116], [5.633, 4.349, 14.867], [10.037, 0.991, 14.598], [5.054, 8.354, 13.869], [8.731, 1.261, 15.91], [1.745, 7.514, 16.441], [7.329, 9.718, 12.828], [7.172, 5.984, 18.425], [8.369, 8.477, 14.313], [5.209, 6.716, 18.514], [6.838, 10.491, 17.969], [8.822, 1.753, 13.29], [0.471, 10.038, 15.507], [3.326, 6.554, 18.915], [0.203, 7.314, 14.725], [3.753, 10.06, 18.031], [8.519, 5.329, 14.994], [3.83, 1.215, 14.117], [5.075, 7.866, 17.109], [2.232, 4.033, 13.805]]}, "structure_after_r2SCAN": {"cell_angstrom": [10.5, 10.5, 29.0], "elements": "O O Si O O O O O O O Si O O O Si Si O O Si Si O O Si Si O O Si O Si Si O Si Si Si Si Si O Si Si O Si O Si O O O O O Si O O O O O O Si O O O O O O O Si O O Si O O O O O Hf O O Hf O O O O O Hf Hf Hf O Hf O O O O Hf O O O Hf O O Hf Hf O O O O O O O Hf O O O Hf Hf Hf O O O O O O O O Hf O O O Hf Hf Hf O Hf O Hf O O Hf O O O O Hf Hf Hf O O O Ta Hg O O O O Hg Ta O O O O Hg O Hg Hg O Hg", "tags": "0101110100101101000010010111110001110000000001010000111101111101111110002112122122111122222122111122112112122111211221212211211212222112112212211111111111111111111", "positions_angstrom": [[8.918, 8.432, 8.247], [2.288, 0.327, 11.723], [9.775, 1.052, 7.013], [6.081, 9.912, 10.686], [0.462, 9.71, 10.178], [4.529, 1.309, 10.796], [4.837, 8.443, 7.845], [8.247, 8.427, 19.136], [6.283, 1.078, 8.461], [0.777, 1.049, 6.426], [7.354, 9.249, 11.439], [5.702, 6.305, 5.416], [3.598, 7.794, 12.347], [5.119, 6.622, 9.874], [7.134, 6.383, 6.289], [0.855, 9.992, 11.757], [3.78, 4.45, 5.161], [2.109, 9.531, 5.301], [1.842, 8.138, 6.142], [5.511, 2.351, 7.815], [1.289, 1.138, 17.452], [2.535, 3.349, 7.115], [4.111, 5.93, 5.812], [7.838, 2.687, 12.057], [6.579, 3.515, 7.592], [1.571, 6.388, 13.639], [8.847, 4.735, 10.254], [2.11, 4.369, 9.362], [8.105, 6.854, 18.795], [9.604, 9.834, 9.272], [4.159, 5.885, 7.436], [8.142, 3.76, 7.314], [2.794, 3.078, 8.684], [5.433, 4.275, 13.239], [1.276, 5.012, 10.603], [2.094, 7.252, 12.35], [8.94, 2.442, 6.714], [2.239, 0.499, 5.999], [9.228, 8.556, 6.656], [8.087, 7.658, 5.887], [5.133, 6.892, 8.279], [8.111, 5.044, 6.289], [3.501, 2.99, 5.851], [4.367, 2.756, 8.884], [4.866, 2.257, 6.341], [8.97, 3.585, 11.37], [2.849, 6.98, 5.493], [7.479, 5.529, 10.577], [3.508, 9.333, 8.174], [3.264, 0.193, 7.28], [6.653, 6.576, 7.831], [2.259, 8.384, 7.711], [8.501, 9.713, 10.407], [2.031, 6.385, 10.994], [1.225, 3.917, 11.767], [3.085, 0.721, 10.37], [0.204, 7.961, 6.199], [10.256, 5.522, 10.235], [7.067, 1.878, 10.887], [5.401, 5.616, 12.304], [1.035, 8.499, 12.379], [10.497, 10.828, 12.797], [8.663, 4.085, 8.825], [5.994, 0.934, 10.155], [3.406, 9.784, 9.686], [6.873, 7.706, 11.636], [6.188, 6.349, 11.07], [2.216, 1.74, 9.449], [4.208, 3.257, 12.997], [9.102, 10.183, 6.404], [2.8, 1.732, 5.068], [9.939, 0.973, 8.633], [9.8, 8.536, 23.238], [4.568, 0.594, 19.995], [8.0, 0.457, 20.045], [6.299, 3.288, 23.24], [1.25, 3.178, 19.461], [1.052, 4.581, 23.612], [2.8, 1.813, 21.85], [6.313, 3.298, 17.604], [9.798, 9.787, 21.654], [2.8, 3.287, 23.238], [4.581, 3.503, 16.414], [9.833, 9.926, 19.519], [5.99, 9.457, 14.97], [6.247, 10.025, 19.577], [8.05, 2.142, 23.664], [2.8, 7.064, 21.852], [6.301, 7.063, 21.852], [8.048, 9.831, 23.612], [8.05, 5.95, 22.139], [8.075, 3.311, 19.483], [9.801, 7.065, 21.848], [1.049, 2.14, 23.662], [1.164, 3.072, 16.864], [9.437, 0.675, 18.102], [6.84, 3.624, 12.893], [9.969, 4.264, 19.423], [2.8, 8.537, 23.239], [4.549, 2.141, 23.664], [1.053, 0.48, 20.046], [0.572, 8.872, 18.347], [9.799, 1.814, 21.851], [2.688, 3.66, 15.511], [4.915, 1.665, 15.795], [4.55, 7.391, 23.664], [0.979, 6.902, 18.009], [6.299, 9.786, 21.655], [9.799, 4.538, 21.658], [3.155, 2.805, 17.837], [4.886, 10.293, 16.467], [8.051, 2.04, 17.687], [6.301, 8.536, 23.239], [9.714, 3.367, 17.535], [3.015, 10.271, 15.152], [4.546, 4.581, 23.612], [8.046, 4.583, 23.614], [9.484, 6.23, 18.136], [6.3, 1.814, 21.852], [4.729, 5.773, 20.029], [8.052, 7.39, 23.664], [4.55, 0.7, 22.139], [7.928, 5.818, 20.04], [4.418, 5.123, 17.702], [2.799, 4.537, 21.654], [2.845, 4.645, 19.332], [6.172, 4.288, 19.455], [1.048, 0.701, 22.137], [5.414, 8.279, 19.382], [4.549, 5.951, 22.14], [4.549, 9.831, 23.612], [8.048, 0.702, 22.139], [6.299, 4.536, 21.656], [0.936, 5.746, 19.983], [2.719, 1.242, 19.181], [1.048, 9.831, 23.61], [4.409, 3.309, 19.811], [1.461, 4.958, 17.589], [2.8, 9.785, 21.655], [9.8, 3.287, 23.24], [1.541, 9.772, 16.532], [1.049, 5.951, 22.14], [1.048, 7.39, 23.664], [0.384, 2.408, 15.019], [5.48, 4.682, 14.86], [9.688, 1.109, 14.479], [4.701, 8.604, 13.714], [8.359, 1.518, 15.79], [1.411, 7.73, 16.23], [7.786, 9.761, 12.903], [6.763, 6.39, 17.908], [7.897, 8.392, 14.493], [4.669, 7.044, 18.213], [6.404, 10.819, 17.725], [8.52, 1.828, 13.186], [-0.097, 10.035, 15.39], [2.85, 6.928, 18.744], [-0.116, 7.385, 14.54], [3.281, 10.294, 17.815], [7.021, 6.155, 15.556], [3.497, 1.414, 13.847], [4.562, 8.127, 16.736], [1.928, 4.037, 13.625]]}, "run_times": ["melt and quench of 2 cells with the learned potential PET-MAD, 64 runs (163 atoms): 2,090 to 4,747 s each on 4 vCPUs (AMD EPYC, Intel Xeon).", "r²SCAN relaxation, 121 runs (163 atoms): 178 to 1,068 s each on 16 vCPUs (AMD EPYC, Intel Xeon).", "HSE06 single point, 3 runs (163 atoms): 569 to 988 s each on 16 vCPUs (AMD EPYC, Intel Xeon)."]}